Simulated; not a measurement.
{"material": "amorphous SiO₂/largely crystalline HfO₂ with an oxide layer of 50% Sr and 50% V", "family": "dipole layers between amorphous silica and largely crystalline hafnia", "design": {"dopant": "V", "codopant": "Sr", "share": 50}, "added_cations_1e14_per_cm2": {"Sr": 3.63, "V": 3.63}, "method": "Learned potentials made this structure. NEP89 quenched the two films, and PET-MAD relaxed them, and then, with every mass set to 25 u, melted the middle of the stack at 5000 K, held it at 3200 K for 4.5 ps, cooled it to 1400 K in 9 ps and then to 100 K, and relaxed it. r²SCAN at 500 eV (PAW, Γ point, dipole correction) then relaxed it for up to 12 steps, towards 0.12 eV/Å. Atoms tagged 0 stayed where the potentials put them, and those tagged 2 moved as one body. The undoped stacks' and crystalline oxides' values were calculated beforehand in the DFT code, with the same PAW files. A threshold shift is the vacuum step of a blank, which is the same stack with a layer of HfO₂, less this stack's.", "check_against_measurements": "This method missed its check: for six elements, differences between mean shifts were 0.32 V off, where 0.25 was allowed and predicting no change gives 0.44. That supports a large change's direction, and not its size. The other quantities are unchecked. Measured with Sr alone, in other stacks: the most negative of five caps of unknown dose (Kirsch et al., Applied Physics Letters, 2008), whose shifts were 0.25 to 0.6 V in size (Sivasubramani et al., VLSI Symposium 2007). No measured shift was compared for V.", "limits": "There is no silicon channel, gate metal or fixed charge, and the layer was put at the interface by hand. The potentials have no explicit long-range electrostatics. PET-MAD's energies favour large dipoles more than r²SCAN's do, so it probably exaggerates differences between layers. The slab's free faces can set its gap. The melt's height is fixed by an assumed volume for each oxide, which the added thickness mostly repeats.", "note": "This is one small glass. Its step scatters from glass to glass by 0.6 to 1.2 V, depending on the layer, so only the mean of many is a prediction. A state's shares are as the DFT code divides it among the atoms, and another division would give other shares.", "zero_of_the_shifts": "The blank only adds HfO₂ to HfO₂, which should shift nothing, yet its vacuum step lies 0.26 ± 0.05 V from that of the stack with no layer, for an unknown cause. So the zero of these shifts is unsure by about that much, and those from the blank were mostly more negative than the measured ones.", "threshold_shift_of_all_cells_V": {"mean": -0.648, "standard_error": 0.08, "cells": 126, "mean_from_the_stack_with_no_layer": -0.387}, "r2SCAN": {"vacuum_step_hafnia_less_silica_eV": -0.73, "slab_gap_eV": 1.554, "highest_filled_state_shares": {"Si": 0.03, "O": 0.95, "Hf": 0.0, "V": 0.0, "Sr": 0.02}, "lowest_empty_state_shares": {"Si": 0.0, "O": 0.24, "Hf": 0.02, "V": 0.74, "Sr": 0.0}, "threshold_shift_V": -0.886, "largest_force_left_eV_per_angstrom": 0.065, "dopants": {"Sr": {"effective_coordination_number": 5.14, "oxygen_bond_angstrom": 2.542, "share_of_its_oxygens_on_Si": 0.5, "share_of_its_oxygens_on_Hf": 0.41}, "V": {"effective_coordination_number": 3.96, "oxygen_bond_angstrom": 1.736, "share_of_its_oxygens_on_Si": 0.12, "share_of_its_oxygens_on_Hf": 0.56}}, "Si_O_Si_bridges": 44, "oxygens_on_one_Si": 8, "O_O_bonds": 0}, "structure_from_the_learned_potentials": {"cell_angstrom": [10.5, 10.5, 29.0], "elements": "Si O Si O O O O O O Si O O O O Si Si O Si O Si O O O O Si O Si Si O O Si O O Si Si Si O O O Si O Si O O O Si Si Si Si O O O O O O O O O O O Si Si O O Si O O Si O O O O Hf O O O O O O O O O O O Hf Hf Hf O Hf O O O O O Hf Hf O O Hf O Hf O O O Hf O O O O Hf Hf O O Hf O O O O Hf Hf O O Hf Hf O O Hf O O Hf O O O Hf Hf O O O Hf O Hf O Hf O V O O V O O O Sr O V O Sr O O O Sr O Sr O O O V", "tags": "1110101011001010111000011000011000001001101011011110011011100010000111001111212221121112122211122121222212112221222121112112111221111221122122221111111111111111111111", "positions_angstrom": [[3.936, 6.294, 14.206], [10.176, 1.398, 10.114], [2.886, 6.823, 11.337], [9.895, 1.526, 5.935], [7.564, 5.427, 15.122], [2.95, 8.216, 5.212], [1.282, 6.974, 11.496], [3.954, 6.67, 8.637], [9.806, 3.526, 11.746], [9.01, 2.466, 10.88], [7.539, 0.433, 5.166], [5.524, 9.154, 5.137], [9.84, 6.559, 15.558], [8.316, 4.594, 7.578], [6.693, 9.093, 10.581], [4.426, 3.384, 8.46], [1.652, 3.095, 14.553], [7.3, 4.324, 8.821], [1.949, 2.691, 10.175], [0.412, 2.685, 6.477], [1.203, 8.597, 7.124], [1.874, 0.763, 8.102], [1.94, 2.366, 6.061], [7.125, 5.597, 9.856], [7.954, 6.308, 11.039], [10.326, 4.081, 5.912], [7.068, 9.426, 5.608], [8.041, 10.284, 8.207], [0.317, 2.795, 8.106], [5.699, 8.469, 9.51], [3.117, 3.549, 10.9], [9.375, 7.399, 7.158], [2.1, 6.208, 6.707], [9.219, 7.242, 5.54], [4.06, 9.236, 5.867], [2.875, 1.327, 6.912], [8.074, 1.55, 11.826], [3.12, 4.274, 8.132], [8.546, 5.795, 5.215], [7.088, 6.542, 14.04], [3.559, 6.948, 12.776], [1.636, 7.568, 5.934], [7.762, 7.924, 11.022], [5.764, 4.244, 8.107], [7.954, 3.147, 9.737], [3.146, 3.22, 14.015], [8.265, 1.59, 6.043], [4.248, 8.192, 8.936], [0.368, 6.723, 10.189], [3.919, 4.644, 14.238], [7.66, 10.122, 9.743], [0.289, 7.352, 5.008], [3.415, 0.221, 5.868], [9.524, 6.047, 10.752], [3.321, 8.114, 10.362], [9.588, 9.929, 7.871], [7.48, 5.875, 12.558], [4.467, 3.082, 10.077], [6.208, 9.809, 11.888], [7.849, 1.303, 7.622], [10.303, 8.498, 7.921], [2.657, 5.803, 8.181], [1.311, 5.942, 9.116], [7.112, 9.356, 7.24], [8.732, 4.411, 6.034], [4.313, 8.902, 7.418], [8.168, 8.371, 5.006], [0.971, 1.818, 9.188], [2.85, 6.7, 15.332], [10.458, 8.125, 9.482], [4.19, 2.051, 7.558], [7.878, 3.098, 5.541], [0.887, 10.028, 17.896], [0.851, 0.717, 20.376], [9.299, 10.13, 15.095], [7.876, 8.271, 19.781], [0.798, 4.257, 23.993], [2.411, 2.869, 17.97], [4.299, 4.257, 23.993], [0.799, 9.506, 23.994], [9.551, 1.848, 21.984], [3.341, 2.939, 12.397], [4.196, 8.373, 19.54], [7.799, 9.505, 23.993], [9.856, 7.713, 19.947], [0.976, 2.654, 16.591], [6.039, 7.22, 19.732], [4.3, 9.505, 23.993], [2.648, 7.096, 19.875], [6.05, 9.823, 22.174], [6.048, 1.85, 21.984], [9.55, 9.822, 22.173], [1.7, 0.682, 16.067], [0.58, 8.544, 16.478], [1.296, 6.499, 16.583], [2.548, 8.355, 23.564], [4.296, 7.065, 23.931], [8.287, 8.256, 16.962], [9.55, 3.106, 23.566], [2.51, 6.2, 18.11], [4.3, 5.69, 22.463], [7.801, 4.256, 23.994], [7.802, 7.064, 23.934], [4.301, 1.816, 23.94], [8.097, 6.024, 16.996], [2.549, 4.575, 22.175], [4.357, 3.136, 19.896], [7.925, 0.422, 17.325], [9.55, 4.57, 22.171], [6.05, 3.105, 23.567], [9.55, 8.355, 23.565], [4.383, 5.954, 20.284], [0.799, 7.064, 23.937], [4.301, 0.443, 22.468], [2.544, 7.101, 21.98], [0.681, 6.057, 20.392], [0.8, 1.815, 23.939], [10.433, 1.339, 17.859], [6.163, 2.122, 19.937], [9.33, 4.628, 19.505], [2.551, 1.853, 21.985], [0.187, 3.214, 19.771], [9.545, 1.514, 19.797], [2.549, 3.107, 23.568], [0.78, 4.626, 16.439], [9.706, 6.506, 18.352], [2.656, 1.937, 19.797], [6.051, 4.573, 22.175], [6.05, 7.098, 21.982], [4.568, 10.198, 18.476], [7.89, 5.828, 20.39], [9.51, 2.358, 15.548], [9.596, 9.67, 18.929], [7.801, 0.44, 22.466], [0.799, 5.692, 22.464], [5.649, 1.34, 18.219], [7.988, 3.068, 19.807], [7.799, 1.814, 23.936], [0.801, 0.443, 22.467], [3.112, 5.192, 10.945], [7.802, 5.69, 22.464], [9.553, 7.098, 21.982], [6.049, 8.356, 23.563], [2.55, 9.827, 22.176], [8.452, 1.011, 15.705], [6.2, 8.975, 18.324], [7.193, 1.202, 14.678], [7.901, 9.35, 18.16], [3.186, 10.088, 13.959], [7.971, 7.911, 14.239], [6.342, 6.179, 18.036], [8.764, 9.925, 12.548], [2.623, 0.26, 18.541], [3.286, 0.446, 15.296], [1.208, 8.466, 19.335], [5.76, 1.489, 12.605], [8.638, 4.318, 17.653], [0.046, 8.337, 13.717], [4.332, 0.642, 20.356], [4.286, 4.541, 17.995], [7.706, 0.626, 20.343], [9.794, 4.266, 13.934], [4.054, 2.052, 14.738], [4.22, 10.089, 16.431], [5.498, 6.753, 14.351], [9.716, 8.255, 15.079]]}, "structure_after_r2SCAN": {"cell_angstrom": [10.5, 10.5, 29.0], "elements": "Si O Si O O O O O O Si O O O O Si Si O Si O Si O O O O Si O Si Si O O Si O O Si Si Si O O O Si O Si O O O Si Si Si Si O O O O O O O O O O O Si Si O O Si O O Si O O O O Hf O O O O O O O O O O O Hf Hf Hf O Hf O O O O O Hf Hf O O Hf O Hf O O O Hf O O O O Hf Hf O O Hf O O O O Hf Hf O O Hf Hf O O Hf O O Hf O O O Hf Hf O O O Hf O Hf O Hf O V O O V O O O Sr O V O Sr O O O Sr O Sr O O O V", "tags": "1110101011001010111000011000011000001001101011011110011011100010000111001111212221121112122211122121222212112221222121112112111221111221122122221111111111111111111111", "positions_angstrom": [[4.228, 6.568, 14.026], [10.234, 1.389, 10.118], [2.898, 6.853, 11.258], [9.895, 1.526, 5.935], [7.837, 5.725, 14.931], [2.95, 8.216, 5.212], [1.287, 6.894, 11.503], [3.954, 6.67, 8.637], [9.927, 3.603, 11.649], [9.088, 2.53, 10.851], [7.539, 0.433, 5.166], [5.524, 9.154, 5.137], [10.263, 6.821, 15.222], [8.316, 4.594, 7.578], [6.704, 9.143, 10.59], [4.426, 3.384, 8.46], [2.041, 3.51, 14.499], [7.295, 4.318, 8.806], [2.008, 2.689, 10.183], [0.412, 2.685, 6.477], [1.203, 8.597, 7.124], [1.874, 0.763, 8.102], [1.94, 2.366, 6.061], [7.091, 5.615, 9.781], [7.966, 6.365, 10.894], [10.326, 4.081, 5.912], [7.068, 9.426, 5.608], [8.041, 10.284, 8.207], [0.317, 2.795, 8.106], [5.564, 8.61, 9.616], [3.183, 3.578, 10.881], [9.375, 7.399, 7.158], [2.1, 6.208, 6.707], [9.219, 7.242, 5.54], [4.06, 9.236, 5.867], [2.875, 1.327, 6.912], [8.208, 1.593, 11.805], [3.12, 4.274, 8.132], [8.546, 5.795, 5.215], [7.337, 6.828, 13.849], [3.773, 7.093, 12.558], [1.636, 7.568, 5.934], [7.826, 7.966, 10.755], [5.764, 4.244, 8.107], [7.986, 3.174, 9.733], [3.529, 3.521, 13.943], [8.265, 1.59, 6.043], [4.194, 8.218, 8.925], [0.391, 6.713, 10.164], [4.346, 4.919, 14.054], [7.616, 10.211, 9.729], [0.289, 7.352, 5.008], [3.415, 0.221, 5.868], [9.522, 6.039, 10.622], [3.134, 8.159, 10.23], [9.588, 9.929, 7.871], [7.511, 6.016, 12.41], [4.511, 3.088, 10.053], [6.409, 9.791, 11.973], [7.849, 1.303, 7.622], [10.303, 8.498, 7.921], [2.657, 5.803, 8.181], [1.308, 5.928, 9.09], [7.112, 9.356, 7.24], [8.732, 4.411, 6.034], [4.313, 8.902, 7.418], [8.168, 8.371, 5.006], [1.014, 1.836, 9.187], [3.099, 6.936, 15.102], [10.516, 8.148, 9.488], [4.19, 2.051, 7.558], [7.878, 3.098, 5.541], [1.462, 10.274, 17.567], [1.479, 0.98, 20.04], [9.555, 10.38, 14.688], [8.47, 8.52, 19.489], [1.437, 4.523, 23.648], [3.027, 3.125, 17.642], [4.939, 4.524, 23.649], [1.438, 9.772, 23.649], [10.19, 2.114, 21.639], [3.53, 3.059, 12.372], [4.735, 8.643, 19.18], [8.438, 9.771, 23.648], [10.438, 7.932, 19.622], [1.445, 2.977, 16.453], [6.557, 7.577, 19.427], [4.94, 9.772, 23.649], [3.237, 7.299, 19.525], [6.689, 10.089, 21.829], [6.687, 2.116, 21.64], [10.19, 10.089, 21.828], [2.154, 0.906, 15.745], [0.993, 8.838, 16.132], [1.628, 6.772, 16.509], [3.188, 8.622, 23.22], [4.935, 7.332, 23.586], [8.807, 8.587, 16.672], [10.19, 3.372, 23.222], [3.103, 6.377, 17.786], [4.939, 5.957, 22.119], [8.441, 4.523, 23.65], [8.441, 7.33, 23.589], [4.94, 2.082, 23.596], [8.553, 6.384, 16.695], [3.188, 4.841, 21.83], [4.986, 3.395, 19.568], [8.547, 0.714, 17.119], [10.19, 4.836, 21.826], [6.689, 3.372, 23.222], [10.19, 8.621, 23.22], [4.996, 6.232, 19.952], [1.439, 7.33, 23.593], [4.94, 0.71, 22.123], [3.183, 7.368, 21.635], [1.311, 6.314, 20.041], [1.44, 2.081, 23.595], [10.976, 1.531, 17.566], [6.756, 2.348, 19.577], [9.892, 4.853, 19.078], [3.191, 2.119, 21.641], [0.78, 3.455, 19.283], [10.148, 1.747, 19.485], [3.189, 3.374, 23.224], [1.077, 4.904, 16.466], [10.312, 6.791, 17.962], [3.282, 2.192, 19.462], [6.69, 4.84, 21.831], [6.69, 7.365, 21.637], [5.128, 10.46, 18.104], [8.617, 6.108, 20.034], [9.999, 2.596, 15.31], [10.214, 9.894, 18.675], [8.44, 0.707, 22.122], [1.438, 5.959, 22.119], [6.194, 1.609, 17.841], [8.598, 3.294, 19.473], [8.439, 2.08, 23.591], [1.44, 0.709, 22.122], [3.133, 5.219, 10.887], [8.441, 5.956, 22.12], [10.192, 7.365, 21.637], [6.689, 8.622, 23.219], [3.19, 10.093, 21.832], [8.886, 1.3, 15.45], [6.789, 9.315, 18.101], [7.504, 1.674, 14.681], [8.505, 9.647, 17.943], [3.753, 10.561, 13.585], [8.355, 8.101, 13.904], [6.836, 6.557, 17.746], [9.155, 9.97, 12.11], [3.199, 0.545, 18.19], [3.746, 0.709, 15.056], [1.813, 8.636, 18.862], [5.98, 1.484, 12.663], [8.989, 4.642, 17.317], [0.465, 8.675, 13.418], [4.966, 0.893, 20.0], [4.918, 4.78, 17.619], [8.305, 0.842, 19.978], [10.08, 4.526, 13.787], [4.436, 2.39, 14.715], [4.709, 10.245, 16.08], [5.758, 7.123, 14.181], [10.148, 8.55, 14.784]]}, "run_times": ["melt and quench of 2 cells with the learned potential PET-MAD, 64 runs (166 atoms): 2,007 to 5,670 s each on 4 vCPUs (AMD EPYC, Intel Xeon).", "r²SCAN relaxation, 128 runs (166 atoms): 115 to 1,144 s each on 16 vCPUs (AMD EPYC, Intel Xeon).", "HSE06 single point, 4 runs (166 atoms): 723 to 1,045 s each on 16 vCPUs (AMD EPYC, Intel Xeon)."]}